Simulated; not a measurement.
{"formula": "Cr(SeO3)F", "space_group": "P-1", "property": "refractive index and optical absorption", "method": {"name": "r²SCAN+U by independent particles, moved to HSE06's gap, without excitons, local fields, phonons or spin–orbit coupling", "program": "dft", "known_error": "We have no test on magnets, and in our tests on 54 other crystals with direct gaps over 1.2 eV, it missed the refractive index measured below the gap by 3% on average."}, "notes": ["In a magnet one shift for all transitions is crude, and those within an ion's own shell, which colour many such crystals, are missing.", "The onsets share the error of HSE06's gap. In our tests on 44 magnetic insulators of 3d metals, HSE06 missed the measured gap, mostly an edge of absorption, by 0.7 eV on average, and was usually too wide.", "The remaining notes are on the crystal's structure and ground state.", "In our tests on oxides, the gap in r²SCAN with a U missed measured ones by 0.5 eV on average, and was about as often too wide as too narrow.", "r²SCAN+U can choose the wrong magnetic order, or give one to a crystal that really has none."], "values": {"refractive_index_at_long_wavelengths": 1.94, "electronic_permittivity": 3.78, "refractive_index_at_589_nm": 1.99, "refractive_index_at_589_nm_by_polarisation": {"at 23° from a": 1.82, "at 32° from c": 2.05, "at 45° from b": 2.08}, "birefringence_at_long_wavelengths": 0.235, "birefringence_at_589_nm": 0.258, "abbe_number": 30, "onset_of_direct_absorption_at_1_per_μm_eV": 4.32, "onset_above_band_gap_eV": 0.19, "onset_of_direct_absorption_at_10_per_μm_eV": 5.29, "direct_absorption_at_589_nm_per_μm": 0, "efficiency_of_an_ideal_solar_cell_0.5_μm_thick_by_direct_absorption_percent": 0.0}, "structure": {"cell": {"a": 3.886, "b": 6.267, "c": 6.313, "alpha": 101.98, "beta": 89.93, "gamma": 101.75}, "sites": [["Cr", "2i", 0.0721, 0.2163, 0.1795], ["Se", "2i", 0.205, 0.7778, 0.3295], ["O", "2i", 0.0389, 0.1181, 0.8541], ["O", "2i", 0.1214, 0.2691, 0.4952], ["O", "2i", 0.2135, 0.5297, 0.1779], ["F", "2i", 0.4273, 0.7944, 0.8167]], "relaxed_in": "r²SCAN+U (U = 1 eV on Cr)", "starting_structure": "a calculated one from the Open Quantum Materials Database"}, "ground_state": {"method": "r²SCAN+U", "program": "dft", "energy_above_hull_meV_per_atom": 0, "magnetic_order": "antiferromagnetic"}, "notes_on_the_results": {"notes": ["Every transition is moved up by 1.33 eV, which makes the least direct gap 4.20 eV, as in HSE06. The band gap in HSE06 is 4.13 eV, and without phonons nothing is absorbed between the two.", "The transition across r²SCAN+U's least direct gap is forbidden or nearly so: its Kane energy 2|p|²/m is under 0.01 eV. The first transition at that point whose mean Kane energy is 1 eV or more lies 2.38 eV higher.", "Some polarisation reaches 1 per μm at 4.29 eV, and at 4.48 eV all of them do, a spread of 0.19 eV. The first polarisation lies at 31° from c and the last at 23° from a, 83° apart.", "Up to 11 eV, the mean ε₂, smoothed by 0.1 eV, has peaks of 4.3 at 6.8 eV, 4.9 at 8.0 eV and 4.2 at 9.4 eV."]}, "run_times": {"this_property": ["HSE06 single point with band energies (24 atoms, 24 k-points, bands at 8 k-points, spin-polarised): 45 s on 16 vCPUs (AMD EPYC).", "r²SCAN+U single point with independent-particle optics (24 atoms, 144 k-points, 72-point k-mesh for the optics, 197 bands, k·p interpolation between the k-points, spin-polarised): 96 s on 16 vCPUs (AMD EPYC).", "r²SCAN+U single point with independent-particle optics (24 atoms, 144 k-points, 1 k-point for the optics, 57 empty bands, spin-polarised): 52 s on 16 vCPUs (AMD EPYC).", "Together these used 51 vCPU-minutes."]}}